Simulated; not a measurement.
{"formula": "CaFeO2", "space_group": "P-42_1m", "property": "surface energy and band edges", "of": {"face": "(1 1 0)", "termination": "half a plane of Fe, with O at 0.22 Å beneath it as cut"}, "method": {"name": "r²SCAN+U (U = 2.5 eV on Fe) on a slab, with HSE06 for the band edges that are marked so", "program": "dft", "known_error": "Magnets with a gap are untested, and on ten faces of other crystals ionisation energies were on average 0.8 eV too low in r²SCAN and 0.4 eV off in HSE06, and up to 1.7 and 1.1 too low. No slab in those tests had a U."}, "notes": ["The slab was started in the crystal's magnetic order, and no other was tried at the face.", "The moments are sizes, for each element's outermost atoms, however deep those lie. Each is within a sphere whose radius is about 0.4 of its atom's shortest bond, so a change in that bond at the face changes the value by that alone.", "The cut leaves half of one plane on each side, and a face that ends in a whole plane can have very different values.", "The cut breaks 15.2 Fe–O (2.00 Å) and 7.6 Ca–O (2.40 Å) bonds per nm², for the two new faces together.", "The slab is bare and stoichiometric. A learned potential (PET-OMat) chose its cut and starting positions, from which r²SCAN+U relaxed it, with its middle held. A reconstruction may have been missed.", "The remaining notes are on the crystal's structure and ground state.", "In our tests on oxides, the gap in r²SCAN with a U missed measured ones by 0.5 eV on average, and was about as often too wide as too narrow.", "r²SCAN+U can choose the wrong magnetic order, or give one to a crystal that really has none."], "caution": "Some of these results are doubtful; see the notes after them.", "values": {"surface_energy_J_per_m2": 1.02, "ionisation_energy_eV": 5.39, "electron_affinity_eV": 3.11, "ionisation_energy_hse06_eV": 5.59, "electron_affinity_hse06_eV": 2.78, "gap_at_face_eV": 2.28, "tensile_surface_stress_averaged_over_directions_N_per_m": -0.3, "outer_atoms_move_out_from_slab_middle_A": {"Fe": -0.23}, "moment_within_spheres_of_topmost_atoms_μB": {"Fe": 3.17}, "their_moment_within_spheres_in_the_crystal_μB": {"Fe": 3.35}}, "structure": {"cell": {"a": 5.507, "c": 3.379}, "sites": [["Ca", "2c", 0, 0.5, 0.4164], ["Fe", "2a", 0, 0, 0], ["O", "4e", 0.222, 0.722, 0.8883]], "relaxed_in": "r²SCAN+U (U = 2.5 eV on Fe)", "starting_structure": "a calculated one from the Materials Project", "slab": {"atoms": 80, "thickness_A": 19.5, "surface_cell": {"a": 6.76, "b": 7.79, "gamma": 90.0}}}, "ground_state": {"method": "r²SCAN+U", "program": "dft", "energy_above_hull_meV_per_atom": 35, "magnetic_order": "antiferromagnetic"}, "notes_on_the_results": {"notes": ["Relaxing forms new Fe–O bonds of 1.85 Å in place of severed ones.", "It moves O atoms by up to 1.4 Å, so the values are of a face that has rearranged, and may no longer end as it was cut.", "In HSE06 the crystal and the slab may have their open shells in different states, so its band edges are less sure.", "In the slab's middle, the orbitals that have a U started from the crystal's own filling. Near its faces they went on from a thinner slab's, which had started from that too. The free atoms were slightly shaken. Some or all of the outer Fe ions ended in another filling than the crystal's. The outer ions' other fillings weren't searched, and one may lie lower.", "The remaining notes are on the crystal's structure and ground state.", "The lowest calculated mixture of competing phases rests on the fitted energy of Fe, with which that metal's compounds are usually off by 0.1 eV for each of its atoms, and seldom by over 0.3. Alloys and other metal-rich compounds of Fe are left out in r²SCAN+U, and one of them might lower the mixture."]}, "run_times": {"this_property": ["The learned potential PET-OMat, first guess at the structure, which DFT may not use (16 atoms): 11 s on 4 vCPUs (Intel Xeon).", "The learned potential PET-OMat, screening and relaxations of candidate slabs, 4 runs: from 41 s (at most 96 atoms, 1 face) to 3.7 min (at most 96 atoms, 10 faces) on 16 vCPUs, summing to 7.7 min.", "r²SCAN+U relaxation in a fixed cell, 10 runs (spin-polarised): from 21 s (16 atoms, 63 k-points, 5 steps) to 4.8 min (64 atoms, 6 k-points, cell with vacuum, 11 steps) on 16 vCPUs, summing to 18 min.", "r²SCAN+U single point, 3 runs (16 atoms, spin-polarised): from 28 s (4×4×4 k-mesh) to 44 s (72 k-points) on 4 vCPUs (Intel Xeon), summing to 1.8 min.", "r²SCAN+U single point, 10 runs (spin-polarised, cell with vacuum): from 8 s (32 atoms, 9 k-points) to 2.8 min (80 atoms, 9 k-points) on 16 vCPUs, summing to 9.9 min.", "r²SCAN+U single point with band energies, 3 runs (spin-polarised, cell with vacuum): from 3.1 min (80 atoms, 9 k-points, bands at 20 k-points) to 6.2 min (96 atoms, 8 k-points, bands at 22 k-points) on 16 vCPUs, summing to 13 min.", "r²SCAN+U single point with band energies (16 atoms, 32 k-points, bands at 1 k-point, spin-polarised): 21 s on 4 vCPUs (Intel Xeon).", "HSE06 single point with band energies (16 atoms, 32 k-points, bands at 1 k-point, spin-polarised): 32 s on 16 vCPUs (AMD EPYC).", "HSE06 single point, unfinished (64 atoms, 3 k-points, spin-polarised, cell with vacuum): 6.7 h on 16 vCPUs (Intel Xeon).", "HSE06 single point, 2 runs (spin-polarised, cell with vacuum): 10 min (32 atoms, 9 k-points) and 43 min (48 atoms, 4 k-points) on 16 vCPUs (AMD EPYC).", "Together these used 134 vCPU-hours.", "These runs were for 4 cuts of its faces together."]}}